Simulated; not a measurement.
{"fragment": "Si2H6", "formula": "Si2H6", "covered_by": "Cl*, 14 in the cell, or 9.2 a nm²", "face": "TaSi₂(10-12)", "about": "Part of a network of reactions for the thermal atomic layer deposition of TaSi2 on itself. The slab was cut from the crystal at rev-vdW-DF2's lattice (a = 4.800, c = 6.586 Å), and is 7.6 Å thick, with its lowest 52% of atoms held and Si outermost. In rev-vdW-DF2 it had the lowest surface energy of 24 endings of 6 low-index faces that aren't polar, each in its smallest cell, at chemical potentials midway between those of the film's equilibria with its two neighbouring solids. In rev-vdW-DF2's tests of this slab with Cl, CO and an adatom, a finer k-mesh than the energies' moved an energy of adsorption by up to 0.009 eV (0.6%), a wider cell (where the site was the same) by 0.01 eV (0.7%), and more held layers by 0.06 eV (3.8%), where the percentages are of those energies' mean size.", "method": "Plane-wave PAW DFT in our DFT code. rev-vdW-DF2 made the structures and vibrations, from starts that learned potentials proposed, and r²SCAN+rVV10, optB88-vdW and RPBE are single points on those structures. optB88-vdW is close kin to rev-vdW-DF2, so their agreement shows little. RPBE has no dispersion, so it binds large fragments too weakly, to the slab and to each other. A star marks what is adsorbed. Energies are electronic, with no zero-point energy unless they say so. PET-MAD ran with D3 dispersion. The slab is Ta27Si60, with its lowest 45 atoms held, in a cell of 1.53 nm² by 27.5 Å, with a dipole correction. Its k-mesh is 2×2 shifted for structures and 3×3 shifted for energies, which are extrapolated from a Gaussian smearing of 0.2 eV. Each energy had a search for lower electronic states. rev-vdW-DF2's also tested for a magnet, and the other methods have spin only where it found one. In a bond or a structure the slab's atoms are marked (s) and the layer's (l), and z is from the slab's highest atom under the layer alone. Atoms count as bonded within 1.22 times the sum of their covalent radii plus 0.1 Å, and hollows of different stacking aren't told apart. Wavenumbers are with the slab held still, so by the reduced mass the stretch of a bond to one of its atoms is too low, by up to about half where that atom is much the lighter. The layer is held still too, so the stretch of a heavy atom's bond to one of its light atoms can be several times too low. The layer's copies are spectators, and whatever the equation names is added to them. Every structure has that same count, which stay whole on the slab but are arranged anew, and its energy is taken against the layer alone, as its own search arranged it, which needn't be the lowest way. What is added can squeeze the spectators into the rest of a small cell, which can cost more than on a wide face at this coverage. Only a metal atom that is added, bare or in a complex, may bond to spectators, and not if one of its ligands is their like. Any other bond to one counts as another species, and so as another step. Whether such a layer would form, or last at a process's temperature, isn't tested here.", "the_layer_alone_in_rev-vdW-DF2": {"copies_by_their_bonds": {"Cl to 1 Si and 1 Ta": 8, "Cl to 1 Si": 6}, "it_rebuilds_the_face": "It moves atoms of the slab by up to about 1.4 Å."}, "known_errors": ["Against 9 binding energies of H, O and small molecules on Ru, Rh and Ir, derived from measurements, the mean absolute error was 0.33 eV (29% of the mean size) in rev-vdW-DF2, 0.49 (43%) in r²SCAN+rVV10, 0.33 (29%) in optB88-vdW and 0.29 (25%) in RPBE. In rev-vdW-DF2, all of them were too strong. RPBE's error is mostly that of NH₃ and two alkanes, which it binds too weakly or not at all. In rev-vdW-DF2, 7 differences between them of over 0.2 eV (0.61 on average) were 25% off, and 100% had the right sign. So rev-vdW-DF2 missed our pass mark (0.2 eV and 25%, with differences under 50% off and 85% right in sign). Trends between faces are barely tested. No measured case had a halogen, a precursor or a large ligand, or was on Mo or a compound.", "That check is of clean faces. Among spectators only two values were checked, water's binding among O on Ru and CO's barrier to burning among O on Rh (with 0.44 of a layer, against the measured 0.5), and the mean absolute error was 0.18 eV (20% of the mean size) in rev-vdW-DF2, 0.33 (37%) in r²SCAN+rVV10, 0.18 (21%) in optB88-vdW and 0.27 (30%) in RPBE. These are too few for a pass.", "A lower arrangement may exist. A fragment that is no step's reactant has seldom had such a start.", "Of 161 random states and tops on covered faces, a search twice as long from another seed found one lower by over 0.1 eV for 29 (18%), by 1.12 eV at most, and only a higher one for 25. It found one for 1 of the 2 that had none.", "In 14 random cases with no spin in the narrower cells, VASP's r²SCAN+rVV10 gave the saddles' heights over their two ends within 0.008 eV of this program's on average (1.0% of their mean size), and 0.04 eV at worst."], "search": "The learned potential PET-MAD relaxed 112 starts, and then 96 changes to the lowest. The starts brought the free molecule down onto the layer or into a hole in it, or took its poses from the clean face, so a lower form may lie behind a barrier. Some were set aside, as it bonded to a spectator (8 starts); one of the slab's atoms left its site (7 starts); it broke up (7 starts); a spectator rose out of contact with the slab (1 start). Another learned potential relaxed the lowest again. DFT relaxed 5 of the proposed structures.", "reaction": "Si2H6(g) → Si2H6*", "its_energy_eV": {"covered": {"rev-vdW-DF2": -0.28, "r²SCAN+rVV10": -0.28, "optB88-vdW": -0.39, "RPBE": 0.18, "range": "0.57 eV, 202% of their mean size (0.11 eV without RPBE)", "signs": "differ, but only by RPBE's"}}, "entrance": {"about": "A rough estimate of what it costs to get through the layer. PET-MAD pressed the molecule through the layer onto the slab and lifted it off in several ways, and DFT relaxed only the highest point of the lowest one or two, with the height of its centre held and springs that keep its bonds from stretching far, which can raise it. A point whose layer then moved by over 0.8 Å is passed over, so the easiest way in may be lower. It lay 2.1 Å from the slab. That is no saddle, it includes any rearranging of the layer, and the factor has no entropy.", "above_the_free_molecule_eV": {"rev-vdW-DF2": 1.28, "r²SCAN+rVV10": 1.38, "optB88-vdW": 1.26, "RPBE": 2.55, "range": "1.29 eV, 80% of their mean size (0.12 eV without RPBE)", "signs": "agree"}, "°C": [200, 300, 400], "log10_Boltzmann_factor": {"rev-vdW-DF2": [-13.6, -11.2, -9.6], "r²SCAN+rVV10": [-14.6, -12.1, -10.3], "optB88-vdW": [-13.4, -11.0, -9.4], "RPBE": [-27.2, -22.5, -19.1], "range": [13.8, 11.5, 9.7], "range_without_RPBE": [1.2, 1.1, 0.9]}}, "in_rev-vdW-DF2": {"bonded": "it lies clear of the slab", "bonded_on_the_clean_face": "Si to 1 Si and 2 Ta; H to 1 Ta; Si to 1 Si and 1 Ta; H to 1 Si", "bonds_to_the_slab_Å": "none, and the nearest contact is 4.29 Å", "own_bonds_Å": {"Si1–H2": 1.5, "Si1–H3": 1.5, "Si1–H4": 1.49, "Si1–Si5": 2.35, "Si5–H6": 1.49, "Si5–H7": 1.49, "Si5–H8": 1.49}, "bader_charge_e": 0.01, "bader_charges_e": {"Si1": 1.93, "H2": -0.65, "H3": -0.65, "H4": -0.64, "Si5": 1.95, "H6": -0.64, "H7": -0.64, "H8": -0.65}, "work_function_eV": {"the_layer_alone": 5.46, "with_it": 5.51}, "wavenumbers_cm-1": "28 33 46 53 70 130 178 362 376 419 609 610 811 888 907 913 922 927 2139 2146 2147 2153 2161 2175", "to_the_nearest_spectators_Å": ["H4–Cl(l) 3.20", "Si5–Cl(l) 3.71", "Si1–Cl(l) 3.76"]}, "notes": ["Si2H6* is bound differently on the clean face (Si to 1 Si and 2 Ta; H to 1 Ta; Si to 1 Si and 1 Ta; H to 1 Si), so the two faces' values are of unlike states."], "doubts": ["Some of these results are doubtful; see the notes after them."], "notes_on_the_results": {"doubts": ["Si2H6*, with the layer, moves an atom of the slab by about 2.01 Å, so it doesn't simply lie on the face as that was cut.", "On PET-MAD 18 of 112 starts of Si2H6* broke up, so it may split where it reaches the slab, as most of those starts put it in a ready hole in the layer. Its state is only the lowest that stayed whole.", "On PET-MAD 13 of 40 starts of Si2H6* on the clean face broke up, so it may split as it lands. Its state is only the lowest that stayed whole.", "The layer itself may not last. In rev-vdW-DF2 a structure of it in which one of the slab's atoms left its site lay 0.32 eV lower, and was set aside."]}, "run_times": ["a search for a fragment's layers with the learned potential PET-MAD (108 atoms): 3,490 s on 16 vCPUs (AMD EPYC).", "anneals by molecular dynamics, and relaxations with a learned potential, and not DFT (101 atoms): 125 s on one shared H100.", "relaxations with a learned potential, and not DFT, 2 runs (101 to 109 atoms): 1 to 2 s each on one shared H100.", "rev-vdW-DF2 relaxation of a slab in our DFT code, 10 runs (101 to 109 atoms): 120 to 673 s each on 16 vCPUs (AMD EPYC, Intel Xeon).", "rev-vdW-DF2 single point on a slab in our DFT code, with a search for lower electronic states, 8 runs (101 to 109 atoms): 46 to 532 s each on 16 vCPUs (AMD EPYC).", "a search for a fragment's poses with the learned potential PET-MAD (95 atoms): 487 s on 16 vCPUs (AMD EPYC).", "a search for a fragment's poses among spectators with the learned potential PET-MAD (109 atoms): 1,953 s on 16 vCPUs (AMD EPYC).", "r²SCAN+rVV10 single point on a slab in our DFT code, with a search for lower electronic states, 5 runs (101 to 109 atoms): 264 to 348 s each on 16 vCPUs (AMD EPYC, Intel Xeon).", "optB88-vdW single point on a slab in our DFT code, with a search for lower electronic states, 5 runs (101 to 109 atoms): 77 to 193 s each on 16 vCPUs (AMD EPYC, Intel Xeon).", "RPBE single point on a slab in our DFT code, with a search for lower electronic states, 5 runs (101 to 109 atoms): 56 to 97 s each on 16 vCPUs (AMD EPYC, Intel Xeon).", "rev-vdW-DF2 force constants of an adsorbate by finite differences in our DFT code, 2 runs (109 atoms): 551 to 561 s each on 16 vCPUs (AMD EPYC).", "rev-vdW-DF2 relaxation with a molecule's height held in our DFT code, with the learned potential PET-MAD choosing the steps (109 atoms): 131 s on 16 vCPUs (Intel Xeon)."]}